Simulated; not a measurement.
{"title": "On LaF₃(0001), one La atom takes 3 I in exchange for the surface's halide", "sort": "ligand exchange", "process": "A model of a step in thermal atomic layer etching. Materials and reagents are varied systematically, so this pair needn't be a known or workable etch.", "surface": "LaF₃(0001). The reacting atom is one of the top La atoms, chosen for its low coordination. It starts with 9 F as neighbours, of which no F is terminal.", "notation": "Each energy is that of its equation's right side less the left, so it's negative where energy is released. What isn't in square brackets is a gas.", "series": [{"series": "On fluorides and fluorinated surfaces, a metal atom takes 3 I in exchange for the surface's halide", "what_changes": "the surface", "here": "LaF₃(0001)"}, {"series": "On LaF₃(0001), one La atom takes 3 of an anionic ligand in exchange for the surface's halide", "what_changes": "the ligand", "here": "I"}, {"series": "On LaF₃(0001), one La atom takes one I after another", "what_changes": "their number", "here": 3}, {"series": "On fluorides and fluorinated surfaces, a metal atom takes as many I as its valence", "what_changes": "the surface", "here": "LaF₃(0001)"}], "method": {"slab": "The slab was cut from the crystal, at r²SCAN+rVV10's lattice, as a stoichiometric and nonpolar one whose ending the learned potential PET-MAD chose. Both its sides were relaxed in r²SCAN+rVV10 before its lowest atoms were held. For this record DFT relaxed all but the 24 held atoms of the slab's 108 (La₂₇F₈₁), in a periodic cell of 12.39 by 12.39 Å at 60° (1.33 nm²) that is 30 Å high.", "dft": "Plane-wave PAW DFT in our DFT code, with a cutoff of 570 eV (around which the plane waves fade out), the Γ point alone, Gaussian smearing of 0.02 eV and a dipole correction. Each gas is one molecule in a box, at the same cutoff. Structures were converged on r²SCAN+rVV10's own forces, to 0.03 eV/Å unless a doubt says otherwise, by our optimiser, in which a learned potential only chooses the next point. Each energy is then a single point with a search for lower electronic states, magnetic ones included. The values in HSE06-D3(BJ), rev-vdW-DF2, RPBE and ωB97M-V are such single points on r²SCAN+rVV10's structures, and not those methods' own minima or saddles. RPBE has no dispersion term, so can put a state that dispersion binds, as it does a large adsorbed molecule, far too high.", "search": "Each changed surface was searched with the potential PET-MAD-S 1.6, learned from r²SCAN without spin, with D3(BJ) added, in 432 to 480 relaxations from random starts, short hot dynamics, ligands placed anew and hops of anions. Only forms in which every ligand is whole and bonded to the reacting atom, and no other metal atom has moved by over 1.6 Å, were counted. Those counts include a deeper search, from new starts and with more moves of anions, for the surface with 2 I on its La atom and 2 F fewer, the surface with 3 I on its La atom and 3 F fewer and the surface without its La atom and 3 F. The vacancy was also searched without the limit on moves, which gained 0.1 eV at most. Molecules' shapes and spins were searched with the learned potential OrbMol-v2. DFT relaxed the lowest one or few of each, and its own lowest is given. A lower form may exist.", "crystal": "The bulk crystal is LaF₃ in the space group P-3c1, relaxed in r²SCAN+rVV10, with a 4×4×3 mesh of k-points."}, "known_errors": ["This sort missed our check against the temperatures at which chlorosilanes and TiCl₄ begin to etch fluoride powders, which tests only an order. Over 17 cases, the energy of an atom's whole removal from one flat face in r²SCAN+rVV10 put 28 of 38 like pairs (74%) in the measured order, where the mark was 75% and chance gives 50%. Those cases rest on seven slabs, and no other ligand or sort of surface was tested.", "A search with twice the effort and another seed led DFT to a form of one of the changed surfaces over 0.1 eV lower in 11 of 46 repeated cases (by up to 1.33 eV). Those repeats were made without any deeper search. On halides, slabs with 1.5 to 2.1 times the atoms changed 12 cases' energies by 0.076 eV on average (2.1% of their mean size), and by at most 0.22. VASP, on the same structures and where it found the same total moments, changed 26 cases' energies by 0.035 eV on average (1.3% of their mean size), and by at most 0.18. A finer k-mesh changed 24 cases' energies by 0.007 eV on average (0.2% of their mean size), and by at most 0.08.", "With two or more ligands on the atom, one search alone can miss a far lower form. ", "Molecules and crystals passed our check of the changes between like cases, against measured or tabulated enthalpies, which include the vibrations that these energies lack. r²SCAN+rVV10's mean errors, with their shares of the enthalpies' mean size, were 0.17 eV (5%) for 19 sublimations of halides, 0.10 eV (9%) for 13 gaseous dimers and adducts, 0.31 eV (33%) for 9 gas reactions that each exchange two to four F for Cl (half of it from InF₃ alone) and 0.33 eV (35%) for 4 reactions that form gaseous acetylacetonates. In the first two groups its values mostly lie above the enthalpies. On r²SCAN+rVV10's structures the four shares were 4, 8, 50 and 52% in HSE06-D3(BJ); 11, 10, 39 and 46% in rev-vdW-DF2; 43, 42, 41 and 53% in RPBE; 4, 5, 35 and 24% in ωB97M-V.", "Energies are electronic ones, extrapolated to no smearing, with no zero-point, thermal or entropy terms and no spin–orbit coupling. They hold for this slab and coverage, and the slab's size wasn't varied for this case.", "These are differences between minima. No barrier was calculated, nor any decomposition of the ligands, and each gas is the one written molecule, though some would condense or form larger ones."], "values": [{"quantity": "energy to take up the last ligand from its acid", "definition": "[the surface with 2 I on its La atom and 2 F fewer] + HI → [the surface with 3 I on its La atom and 3 F fewer] + HF", "eV": {"r²SCAN+rVV10": -0.08, "HSE06-D3(BJ)": -0.37, "rev-vdW-DF2": 0.02, "RPBE": 0.28, "ωB97M-V": -0.16}, "agreement": "The 4 methods with dispersion lie on both sides of zero, and span 0.39 eV. RPBE, without dispersion, has the opposite sign to r²SCAN+rVV10."}, {"quantity": "energy for the atom to leave with its ligands", "definition": "[the surface with 3 I on its La atom and 3 F fewer] → [the surface without its La atom and 3 F] + LaI₃", "eV": {"r²SCAN+rVV10": 6.88, "HSE06-D3(BJ)": 7.01, "rev-vdW-DF2": 5.92, "RPBE": 2.85, "ωB97M-V": 7.36}, "agreement": "The 4 methods with dispersion agree on the sign, and span 1.44 eV, or 21% of r²SCAN+rVV10's value. RPBE, without dispersion, has the same sign as r²SCAN+rVV10."}, {"quantity": "energy for the atom to leave as its plain halide", "definition": "[the starting surface] → [the surface without its La atom and 3 F] + LaF₃", "eV": {"r²SCAN+rVV10": 6.3, "HSE06-D3(BJ)": 5.88, "rev-vdW-DF2": 5.32, "RPBE": 3.04, "ωB97M-V": 6.5}, "agreement": "The 4 methods with dispersion agree on the sign, and span 1.18 eV, or 19% of r²SCAN+rVV10's value. RPBE, without dispersion, has the same sign as r²SCAN+rVV10."}, {"quantity": "energy of the whole removal from this site", "definition": "[the starting surface] + 3 HI → [the surface without its La atom and 3 F] + LaI₃ + 3 HF", "eV": {"r²SCAN+rVV10": 6.52, "HSE06-D3(BJ)": 5.78, "rev-vdW-DF2": 5.86, "RPBE": 3.52, "ωB97M-V": 6.76}, "agreement": "The 4 methods with dispersion agree on the sign, and span 0.98 eV, or 15% of r²SCAN+rVV10's value. RPBE, without dispersion, has the same sign as r²SCAN+rVV10."}, {"quantity": "energy of the whole removal from the bulk crystal", "definition": "[one La atom's share of the bulk crystal] + 3 HI → LaI₃ + 3 HF", "eV": {"r²SCAN+rVV10": 4.79, "HSE06-D3(BJ)": 4.32, "rev-vdW-DF2": 4.46, "RPBE": 2.86, "ωB97M-V": 4.99}, "agreement": "The 4 methods with dispersion agree on the sign, and span 0.67 eV, or 14% of r²SCAN+rVV10's value. RPBE, without dispersion, has the same sign as r²SCAN+rVV10."}, {"quantity": "energy to take up the last ligand from another reagent", "definition": "[the surface with 2 I on its La atom and 2 F fewer] + SiI₄ → [the surface with 3 I on its La atom and 3 F fewer] + SiFI₃", "eV": {"r²SCAN+rVV10": -0.65, "HSE06-D3(BJ)": -0.75, "rev-vdW-DF2": -0.48, "RPBE": -0.21, "ωB97M-V": -0.74}, "agreement": "The 4 methods with dispersion agree on the sign, and span 0.27 eV, or 42% of r²SCAN+rVV10's value. RPBE, without dispersion, has the same sign as r²SCAN+rVV10."}, {"quantity": "energy of the whole removal from this site by that reagent", "definition": "[the starting surface] + 3 SiI₄ → [the surface without its La atom and 3 F] + LaI₃ + 3 SiFI₃", "eV": {"r²SCAN+rVV10": 4.81, "HSE06-D3(BJ)": 4.66, "rev-vdW-DF2": 4.35, "RPBE": 2.08, "ωB97M-V": 5.04}, "agreement": "The 4 methods with dispersion agree on the sign, and span 0.69 eV, or 14% of r²SCAN+rVV10's value. RPBE, without dispersion, has the same sign as r²SCAN+rVV10."}], "states": {"about": "All of these are r²SCAN+rVV10's, unless a key names another method. An atom's number is its place in the cell, and a bonded neighbour is any atom within about 1.3 times the sum of the covalent radii. A slab's gap and edges are those of the whole thin slab at its k-points, surface states and underside included, so they aren't the material's own. Where a molecule has no bound empty level, its LUMO is a state of its box. The dipole is the whole cell's, and is positive where its positive end is on top. Numbers differ from state to state. Positions are those of the reacting atom, its ligands and their bonded neighbours, or of the atoms around a vacancy, with the vacuum along +z.", "each": [{"state": "the starting surface", "formula": "La₂₇F₈₁", "bonded_neighbours_Å": {"La27": "9 F at 2.37 to 2.97"}, "bonds_that_tie_it_to_the_surface_Å": {"La27": [2.37, 2.41, 2.42, 2.43, 2.48, 2.49, 2.51, 2.59, 2.97]}, "bader_charges_e": {"La27": 2.39}, "gap_eV": {"r²SCAN+rVV10": 6.93, "HSE06-D3(BJ)": 9.03}, "band_edges_from_the_vacuum_eV": {"r²SCAN+rVV10": {"highest_filled": -8.97, "lowest_empty": -2.04}, "HSE06-D3(BJ)": {"highest_filled": -10.04, "lowest_empty": -1.01}}, "dipole_e_Å": 0.01, "positions_Å": "La27 4.07 2.27 14.47; F65 6.55 1.16 13.26; F75 4.26 2.13 12.07; F83 3.93 4.47 13.26; F84 1.91 1.52 13.26; F85 4.13 0.00 13.67; F86 2.06 3.58 15.10; F87 6.19 3.58 14.66; F98 5.65 0.96 15.67; F99 2.54 0.83 15.67"}, {"state": "the surface with 2 I on its La atom and 2 F fewer", "formula": "La₂₇I₂F₇₉", "other_starts_relaxed_by_dft_lie_higher_by_eV": [0.0, 0.05], "bonded_neighbours_Å": {"La27": "8 F at 2.40 to 3.01, I107 3.30, I108 3.56"}, "bonds_that_tie_it_to_the_surface_Å": {"La27": [2.4, 2.42, 2.43, 2.43, 2.43, 2.49, 2.82, 3.01]}, "ligands'_bonds_to_metal_atoms_Å": ["I: I107–La7 3.50, I107–La19 3.43, I107–La27 3.30", "I: I108–La14 3.28, I108–La15 3.40, I108–La27 3.56"], "rise_from_its_starting_place_Å": 0.02, "bader_charges_e": {"La27": 2.31, "I107": -0.67, "I108": -0.67, "sum over the ligands": -1.34}, "gap_eV": {"r²SCAN+rVV10": 4.18, "HSE06-D3(BJ)": 5.77}, "dipole_e_Å": -0.42}, {"state": "the surface with 3 I on its La atom and 3 F fewer", "formula": "La₂₇I₃F₇₈", "other_starts_relaxed_by_dft_lie_higher_by_eV": [0.01], "bonded_neighbours_Å": {"La27": "F82 2.40, F85 2.42, F84 2.45, F86 2.46, F90 2.48, F83 2.52, F65 2.87, I106 3.28, I108 3.58, I107 3.59"}, "bonds_that_tie_it_to_the_surface_Å": {"La27": [2.4, 2.42, 2.45, 2.46, 2.48, 2.52, 2.87]}, "ligands'_bonds_to_metal_atoms_Å": ["I: I106–La7 3.47, I106–La19 3.48, I106–La27 3.28", "I: I107–La14 3.25, I107–La15 3.44, I107–La27 3.59", "I: I108–La5 3.44, I108–La22 3.25, I108–La27 3.58"], "rise_from_its_starting_place_Å": 0.06, "bader_charges_e": {"La27": 2.28, "I106": -0.67, "I107": -0.67, "I108": -0.67, "sum over the ligands": -2.0}, "gap_eV": {"r²SCAN+rVV10": 4.06, "HSE06-D3(BJ)": 5.66}, "band_edges_from_the_vacuum_eV": {"r²SCAN+rVV10": {"highest_filled": -7.02, "lowest_empty": -2.96}, "HSE06-D3(BJ)": {"highest_filled": -7.42, "lowest_empty": -1.76}}, "dipole_e_Å": -0.58, "positions_Å": "La5 1.97 5.93 14.45; La7 6.26 -1.28 14.55; La14 2.00 -1.26 14.45; La15 -0.03 2.48 14.46; La19 8.38 2.37 14.55; La22 6.22 6.07 14.45; La27 4.13 2.39 14.53; F65 6.45 1.08 13.46; F82 4.31 2.15 12.14; F83 2.07 1.46 13.41; F84 4.11 -0.06 14.31; F85 2.06 3.58 14.96; F86 6.24 3.63 14.30; F90 3.92 4.57 13.38; I106 6.08 1.26 16.91; I107 1.85 0.90 16.87; I108 4.27 5.10 16.86"}, {"state": "HI", "formula": "HI", "bonded_neighbours_Å": {"H1": "I2 1.61"}, "bader_charges_e": {"H1": -0.06, "I2": 0.06}}, {"state": "HF", "formula": "HF", "bonded_neighbours_Å": {"H1": "F2 0.92"}, "bader_charges_e": {"H1": 0.72, "F2": -0.72}}, {"state": "the surface without its La atom and 3 F", "formula": "La₂₆F₇₈", "other_starts_relaxed_by_dft_lie_higher_by_eV": [0.05, 0.15], "bonded_neighbours_Å": {"F82": "La15 2.37, La26 2.47, La14 2.67", "F73": "La25 2.37, La26 2.58, La24 2.66", "F81": "La5 2.45, La24 2.46, La22 2.61", "F94": "La7 2.43, La19 2.55, La25 2.61", "F84": "La19 2.33, La22 2.37", "F83": "La7 2.31, La14 2.42", "F95": "La14 2.32, La15 2.37", "La15": "8 F at 2.37 to 2.96"}, "gap_eV": {"r²SCAN+rVV10": 6.39, "HSE06-D3(BJ)": 8.53}, "dipole_e_Å": 0.2, "positions_Å": "La15 0.14 2.26 14.46; F73 4.30 2.24 11.92; F81 4.04 4.77 13.41; F82 2.01 1.29 13.35; F83 4.10 -0.75 15.29; F84 -5.83 3.83 15.07; F94 6.53 1.07 13.49; F95 1.17 0.60 15.81"}, {"state": "LaI₃", "formula": "LaI₃", "bonded_neighbours_Å": {"La1": "I4 2.95, I3 2.95, I2 2.95"}, "bader_charges_e": {"La1": 1.87, "I2": -0.62, "I3": -0.62, "I4": -0.62}, "homo_lumo_gap_eV": {"r²SCAN+rVV10": 3.45, "HSE06-D3(BJ)": 4.11}, "positions_Å": "La1 8.89 8.36 8.44; I2 6.38 7.81 6.98; I3 10.64 6.06 9.01; I4 10.21 10.95 7.89"}, {"state": "LaF₃", "formula": "LaF₃", "bonded_neighbours_Å": {"La1": "F2 2.10, F3 2.10, F4 2.10"}, "bader_charges_e": {"La1": 2.24, "F4": -0.75}}, {"state": "SiI₄", "formula": "SiI₄", "bonded_neighbours_Å": {"Si1": "I5 2.44, I3 2.44, I2 2.44, I4 2.44"}, "bader_charges_e": {"Si1": 2.04, "I5": -0.51}}, {"state": "SiFI₃", "formula": "SiI₃F", "bonded_neighbours_Å": {"Si1": "F2 1.58, I5 2.42, I3 2.42, I4 2.42"}, "bader_charges_e": {"Si1": 2.5, "F2": -0.87, "I5": -0.54}}]}, "run_times": ["r²SCAN+rVV10 relaxation in our DFT code, with the learned potential PET-MAD choosing the steps, 12 runs (104 to 108 atoms): 36 to 191 s each on 16 vCPUs (AMD EPYC, Intel Xeon).", "r²SCAN+rVV10 single point in our DFT code, with a search for lower electronic states, 12 runs (104 to 108 atoms): 54 to 229 s each on 16 vCPUs (AMD EPYC, Intel Xeon).", "search for low forms with the learned potential PET-MAD and D3(BJ), 9 runs (104 to 108 atoms): 862 to 3,701 s each on 16 vCPUs (AMD EPYC, Intel Xeon).", "search for low forms with the learned potential PET-MAD and D3(BJ) (108 atoms): 1,878 s on 32 vCPUs (AMD EPYC).", "rev-vdW-DF2 single point in our DFT code, with a search for lower electronic states, 5 runs (104 to 108 atoms): 42 to 135 s each on 16 vCPUs (AMD EPYC, Intel Xeon).", "RPBE single point in our DFT code, with a search for lower electronic states, 5 runs (104 to 108 atoms): 34 to 63 s each on 16 vCPUs (AMD EPYC, Intel Xeon).", "HSE06-D3(BJ) single point in our DFT code, with a search for lower electronic states, 2 runs (104 to 108 atoms): 15 to 16 s each on one H100.", "ωB97M-V single point in our DFT code, with a search for lower electronic states, 3 runs (104 to 108 atoms): 33 to 36 s each on one H200.", "HSE06-D3(BJ) single point in our DFT code, with a search for lower electronic states, 2 runs (108 atoms): 513 to 590 s each on 16 vCPUs (Intel Xeon).", "ωB97M-V single point in our DFT code, with a search for lower electronic states, 2 runs (108 atoms): 1,585 to 3,641 s each on 16 vCPUs (Intel Xeon).", "search for a molecule's low forms with the learned potential OrbMol-v2, 6 runs (2 to 5 atoms): 9 to 17 s each on 8 vCPUs (AMD EPYC).", "r²SCAN+rVV10 relaxation of a molecule in our DFT code, with the learned potential OrbMol-v2 choosing the steps, 6 runs (2 to 5 atoms): 12 to 59 s each on 16 vCPUs (AMD EPYC, Intel Xeon).", "r²SCAN+rVV10 single point of a molecule in our DFT code, with a search for lower electronic states, 6 runs (2 to 5 atoms): 30 to 120 s each on 8 vCPUs (AMD EPYC, Intel Xeon).", "rev-vdW-DF2 single point of a molecule in our DFT code, with a search for lower electronic states, 6 runs (2 to 5 atoms): 18 to 28 s each on 8 vCPUs (AMD EPYC).", "RPBE single point of a molecule in our DFT code, with a search for lower electronic states, 6 runs (2 to 5 atoms): 9 to 14 s each on 8 vCPUs (AMD EPYC).", "HSE06-D3(BJ) single point of a molecule in our DFT code, with a search for lower electronic states, 3 runs (2 to 4 atoms): 19 to 27 s each on 8 vCPUs (AMD EPYC).", "ωB97M-V single point of a molecule in our DFT code, with a search for lower electronic states, 3 runs (2 to 4 atoms): 66 to 90 s each on 8 vCPUs (AMD EPYC).", "HSE06-D3(BJ) single point of a molecule in our DFT code, with a search for lower electronic states (4 atoms): 39 s on 16 vCPUs (Intel Xeon).", "ωB97M-V single point of a molecule in our DFT code, with a search for lower electronic states (4 atoms): 200 s on 16 vCPUs (Intel Xeon).", "HSE06-D3(BJ) single point in our DFT code, with a search for lower electronic states (104 atoms): 16 s on one H200.", "HSE06-D3(BJ) single point of a molecule in our DFT code, with a search for lower electronic states, 2 runs (5 atoms): 11 to 17 s each on one H200.", "ωB97M-V single point of a molecule in our DFT code, with a search for lower electronic states, 2 runs (5 atoms): 18 to 20 s each on one H200.", "r²SCAN+rVV10 single point of the bulk crystal in our DFT code, with a search for lower electronic states (24 atoms): 11 s on 16 vCPUs (AMD EPYC).", "rev-vdW-DF2 single point of the bulk crystal in our DFT code, with a search for lower electronic states (24 atoms): 9 s on 16 vCPUs (AMD EPYC).", "RPBE single point of the bulk crystal in our DFT code, with a search for lower electronic states (24 atoms): 9 s on 16 vCPUs (AMD EPYC).", "HSE06-D3(BJ) single point of the bulk crystal in our DFT code, with a search for lower electronic states (24 atoms): 364 s on 16 vCPUs (AMD EPYC).", "ωB97M-V single point of the bulk crystal in our DFT code, with a search for lower electronic states (24 atoms): 36 s on one H200."]}